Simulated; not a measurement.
{"formula": "Rb2PaS3", "space_group": "C2/m", "property": "magnetic ground state among collinear orders", "method": {"name": "r²SCAN+rVV10", "program": "dft", "known_error": "On compounds of Ce, Yb and the actinides in our tests, it told rightly whether a magnet has a net moment or is an antiferromagnet in 29 of 41, and gave moments to 30 of 43 that have no magnetic order. Its competing phases and elements may have used any of our builds. Put on one zero, their energies agreed within 0.13 meV per atom in nine of ten, but about one magnetic run in fifty ended in another state."}, "notes": ["The moments are spins alone, and a site's is that within a sphere whose radius is about 0.4 of its atom's shortest bond.", "The values with spin–orbit coupling rest on a further run, with no atom moved and the spins started along c. All the others leave it out.", "Few compounds of Pa have been made, so a missing competing phase is likelier than usual.", "A partly filled 5f shell has several states in r²SCAN, and a calculation can end in one that is up to 0.1 eV per atom above the lowest, with another gap and another ranking of the magnetic orders.", "The moments on protactinium are the spins alone, without the orbital moment, which opposes the spin and is usually as large or larger. The real moments on protactinium, and their order, may be quite different, or they may vanish.", "The fillings of the 5f orbitals in these states weren't compared, so some of the difference between them may not be a coupling of the spins.", "r²SCAN puts the filled 5f levels of protactinium too high and the empty ones too low, so the real gap may be much wider than r²SCAN's.", "With spin–orbit coupling a gap in r²SCAN+rVV10 is usually too narrow, so it needn't be nearer the real one than the gap without."], "caution": "Some of these results are doubtful; see the notes after them.", "values": {"magnetic_order": "antiferromagnetic", "kind_of_order_is_decided_in_this_method": true, "net_moment_μB_per_formula_unit": 0.0, "site_moments_μB": {"Pa": [0.94, -0.94]}, "with_spin_orbit": {"sizes_of_spin_moments_μB": {"Pa": 0.86}}, "without_it_on_the_same_k_points": {"sizes_of_spin_moments_μB": {"Pa": 0.94}}, "list_of_orders": [{"order": "the ground state's order (spins opposed in all of the Pa–Pa pairs at 4.25 Å and all at 8.02 Å)", "energy_meV_per_magnetic_atom": -182}, {"order": "spins opposed in all of the Pa–Pa pairs at 4.25 Å and none at 8.02 Å", "energy_meV_per_magnetic_atom": -182}, {"order": "spins opposed in 2/3 of the Pa–Pa pairs at 4.25 Å and half at 8.02 Å", "energy_meV_per_magnetic_atom": -181}, {"order": "spins opposed in 2/3 of the Pa–Pa pairs at 4.25 Å and all at 8.02 Å", "energy_meV_per_magnetic_atom": -181}, {"order": "parallel spins", "energy_meV_per_magnetic_atom": 0}]}, "structure": {"cell": {"a": 7.428, "b": 12.815, "c": 7.993, "beta": 108.19}, "sites": [["Rb", "2a", 0, 0, 0], ["Rb", "2d", 0, 0.5, 0.5], ["Rb", "4g", 0, 0.3484, 0], ["Pa", "4h", 0, 0.1679, 0.5], ["S", "4i", 0.1882, 0, 0.6976], ["S", "8j", 0.2403, 0.1904, 0.2967]], "relaxed_in": "r²SCAN+rVV10", "starting_structure": "a calculated one from the Alexandria database"}, "ground_state": {"method": "r²SCAN+rVV10", "program": "dft", "energy_above_hull_meV_per_atom": 0}, "notes_on_the_results": {"notes": ["By their coarse meshes of k-points, the list's energies can be several meV off.", "Spins are opposed in all of the Pa–Pa pairs at 4.27 Å and in all at 4.30 Å. The spins form alternating (010) layers, 2.1 to 4.3 Å apart.", "This is the lowest state found from 11 collinear starts. The list's distances and energies, per Pa, are from rougher runs with fewer k-points, on the structure relaxed from parallel spins. With the two compared states relaxed and with the full k-points, this state lies 191 meV per Pa below parallel spins. The list leaves out further states, from −181 up. In the list, the state at 0 is a metal."]}}